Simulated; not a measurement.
{"series": "Quadrupole couplings: split H₂ molecules in amorphous In–Ga oxide (In:Ga = 2:1)", "what_changes": "the site", "about": "These values are gathered from the members' own records, and the series may have further members that aren't given here. A pair of members is compared in the methods that have both. The methods disagree on it if two put it in opposite orders, each by more than any stated margin, and it's otherwise too close to tell if one is within that margin. Signs are counted likewise. A percentage is null where the mean size is within the margin. Agreement between methods doesn't show that they're right.", "quantities": [{"quantity": "the size of ²H's C_Q at a hydroxyl's H at charge 0, in MHz", "methods_and_checks": ["Plane-wave PAW DFT in VASP 6.6.1, with the potentials In_d, Ga_d_GW, Zn, O and H, at 450 eV, in a periodic amorphous cell of about 72 metal atoms, made self-consistent at the one k-point (¼, ¼, ¼). Each run begins with a rough one in PBEsol, which in a charged cell gives a BRMIX warning, as it starts from neutral atoms. Every run is a single point at a structure that r²SCAN relaxed in our DFT code, in a cell that a learned potential had quenched. A defect's structure is a minimum from a search about one site. It needn't be the lowest there, nor its charge the stable one. The cell has one defect for about 100 O, and a uniform background cancels any charge. Its O are matched to the perfect film's by the least movement, which also names any vacant site, and a distance from the defect is from the nearest of that site and its H. r²SCAN and LAK are meta-GGAs, and HSE06 is a screened hybrid. A quadrupole coupling, as NMR sees it, is C_Q = eQV_zz/h, where V_zz is the largest principal value in size of the electric field gradient at the nucleus, with the atoms at rest and no spin. η is that tensor's asymmetry, from 0 to 1, and near 1 the sign of C_Q means little. Q is 2.85783 for ²H, −25.58 for ¹⁷O, 772 for ¹¹⁵In, 107 for ⁷¹Ga and 122 for ⁶⁷Zn, in mb (Pyykkö, Mol. Phys. 116, 1328, 2018), the last good to 8%. The cores are frozen, so their polarisation is left out. The atoms described are any H, any hydroxyl's O, the nearest metal to any H on metal and, where electrons are trapped, the nearby metal or pair of metals whose spheres gain most s electrons in r²SCAN. Beside an H, those must also match the metals that hold the electrons in our DFT code. If that leaves no O or no metal, the most changed one is added, which is that within 4 Å whose 1s level the defect moves most, up or down. In, Ga and Zn count as bonded to O within 2.65, 2.35 and 2.5 Å, and to H within 2.45, 2.2 and 2.25, and H to O within 1.3. Against PySCF's r²SCAN with all electrons in 11 small molecules, the gradients at In, Ga and Zn were on average 10 to 12% too small with the usual potentials, and 2 to 4% with semicore ones, which free the next s and p shells. With either they were about 4% too small at O, and 3% too large at H. In four cells of amorphous InGaZnO₄, semicore potentials raised In's by 10%, Ga's by 9% and Zn's by 4%. No value here is corrected for that. In five defects' cells with the usual potentials, a cutoff of 600 eV or four k-points moved an element's in r²SCAN by under 1% on average. No larger cell was tried, and no second code has repeated a film. Against seven measured couplings of Zn, Ga and O in crystalline oxides and hydroxides, r²SCAN's median miss was 20%, which misses our bar of 15%, LAK's 20% and HSE06's 18%. r²SCAN's were 20 to 26% too small at three Ga, 43% at the one Zn, and up to 17% too large at three O. With semicore potentials, which we tried afterwards, its median miss was 18%. We found none at In or H, or in a film."], "members": [{"member": "cell 4, site 137, H 180 (In2Ga)", "r²SCAN": 0.198, "LAK": 0.193, "HSE06": 0.199}, {"member": "cell 6, site 177, H 180 (In2Ga)", "r²SCAN": 0.226, "LAK": 0.223, "HSE06": 0.228}], "agreement": {"margin": 0.002, "all methods": {"on_each_member's_sign": {"agree": 2, "disagree": 0}, "on_each_pair's_order": {"agree": 1, "disagree": 0}}, "LAK against r²SCAN": {"on_each_member's_sign": {"agree": 2, "disagree": 0}, "on_each_pair's_order": {"agree": 1, "disagree": 0}, "mean_difference": -0.004, "mean_absolute_difference_as_percent_of_the_mean_size": 1.9, "mean_absolute_difference_in_changes_between_members_as_percent_of_their_mean_size": 7.1}, "HSE06 against r²SCAN": {"on_each_member's_sign": {"agree": 2, "disagree": 0}, "on_each_pair's_order": {"agree": 1, "disagree": 0}, "mean_difference": 0.0015, "mean_absolute_difference_as_percent_of_the_mean_size": 0.7, "mean_absolute_difference_in_changes_between_members_as_percent_of_their_mean_size": 3.6}}}, {"quantity": "the size of ²H's C_Q at an H on metal at charge 0, in MHz", "methods_and_checks": ["Plane-wave PAW DFT in VASP 6.6.1, with the potentials In_d, Ga_d_GW, Zn, O and H, at 450 eV, in a periodic amorphous cell of about 72 metal atoms, made self-consistent at the one k-point (¼, ¼, ¼). Each run begins with a rough one in PBEsol, which in a charged cell gives a BRMIX warning, as it starts from neutral atoms. Every run is a single point at a structure that r²SCAN relaxed in our DFT code, in a cell that a learned potential had quenched. A defect's structure is a minimum from a search about one site. It needn't be the lowest there, nor its charge the stable one. The cell has one defect for about 100 O, and a uniform background cancels any charge. Its O are matched to the perfect film's by the least movement, which also names any vacant site, and a distance from the defect is from the nearest of that site and its H. r²SCAN and LAK are meta-GGAs, and HSE06 is a screened hybrid. A quadrupole coupling, as NMR sees it, is C_Q = eQV_zz/h, where V_zz is the largest principal value in size of the electric field gradient at the nucleus, with the atoms at rest and no spin. η is that tensor's asymmetry, from 0 to 1, and near 1 the sign of C_Q means little. Q is 2.85783 for ²H, −25.58 for ¹⁷O, 772 for ¹¹⁵In, 107 for ⁷¹Ga and 122 for ⁶⁷Zn, in mb (Pyykkö, Mol. Phys. 116, 1328, 2018), the last good to 8%. The cores are frozen, so their polarisation is left out. The atoms described are any H, any hydroxyl's O, the nearest metal to any H on metal and, where electrons are trapped, the nearby metal or pair of metals whose spheres gain most s electrons in r²SCAN. Beside an H, those must also match the metals that hold the electrons in our DFT code. If that leaves no O or no metal, the most changed one is added, which is that within 4 Å whose 1s level the defect moves most, up or down. In, Ga and Zn count as bonded to O within 2.65, 2.35 and 2.5 Å, and to H within 2.45, 2.2 and 2.25, and H to O within 1.3. Against PySCF's r²SCAN with all electrons in 11 small molecules, the gradients at In, Ga and Zn were on average 10 to 12% too small with the usual potentials, and 2 to 4% with semicore ones, which free the next s and p shells. With either they were about 4% too small at O, and 3% too large at H. In four cells of amorphous InGaZnO₄, semicore potentials raised In's by 10%, Ga's by 9% and Zn's by 4%. No value here is corrected for that. In five defects' cells with the usual potentials, a cutoff of 600 eV or four k-points moved an element's in r²SCAN by under 1% on average. No larger cell was tried, and no second code has repeated a film. Against seven measured couplings of Zn, Ga and O in crystalline oxides and hydroxides, r²SCAN's median miss was 20%, which misses our bar of 15%, LAK's 20% and HSE06's 18%. r²SCAN's were 20 to 26% too small at three Ga, 43% at the one Zn, and up to 17% too large at three O. With semicore potentials, which we tried afterwards, its median miss was 18%. We found none at In or H, or in a film."], "members": [{"member": "cell 4, site 137, H 181 (In)", "r²SCAN": 0.07, "LAK": 0.072, "HSE06": 0.071}, {"member": "cell 6, site 177, H 181 (In)", "r²SCAN": 0.041, "LAK": 0.042, "HSE06": 0.041}], "agreement": {"margin": 0.002, "all methods": {"on_each_member's_sign": {"agree": 2, "disagree": 0}, "on_each_pair's_order": {"agree": 1, "disagree": 0}}, "LAK against r²SCAN": {"on_each_member's_sign": {"agree": 2, "disagree": 0}, "on_each_pair's_order": {"agree": 1, "disagree": 0}, "mean_difference": 0.0015, "mean_absolute_difference_as_percent_of_the_mean_size": 2.7, "mean_absolute_difference_in_changes_between_members_as_percent_of_their_mean_size": 3.4}, "HSE06 against r²SCAN": {"on_each_member's_sign": {"agree": 2, "disagree": 0}, "on_each_pair's_order": {"agree": 1, "disagree": 0}, "mean_difference": 0.0005, "mean_absolute_difference_as_percent_of_the_mean_size": 0.9, "mean_absolute_difference_in_changes_between_members_as_percent_of_their_mean_size": 3.4}}}, {"quantity": "the size of ¹¹⁵In's C_Q at the nearest metal to an H on metal at charge 0, in MHz", "methods_and_checks": ["Plane-wave PAW DFT in VASP 6.6.1, with the potentials In_d, Ga_d_GW, Zn, O and H, at 450 eV, in a periodic amorphous cell of about 72 metal atoms, made self-consistent at the one k-point (¼, ¼, ¼). Each run begins with a rough one in PBEsol, which in a charged cell gives a BRMIX warning, as it starts from neutral atoms. Every run is a single point at a structure that r²SCAN relaxed in our DFT code, in a cell that a learned potential had quenched. A defect's structure is a minimum from a search about one site. It needn't be the lowest there, nor its charge the stable one. The cell has one defect for about 100 O, and a uniform background cancels any charge. Its O are matched to the perfect film's by the least movement, which also names any vacant site, and a distance from the defect is from the nearest of that site and its H. r²SCAN and LAK are meta-GGAs, and HSE06 is a screened hybrid. A quadrupole coupling, as NMR sees it, is C_Q = eQV_zz/h, where V_zz is the largest principal value in size of the electric field gradient at the nucleus, with the atoms at rest and no spin. η is that tensor's asymmetry, from 0 to 1, and near 1 the sign of C_Q means little. Q is 2.85783 for ²H, −25.58 for ¹⁷O, 772 for ¹¹⁵In, 107 for ⁷¹Ga and 122 for ⁶⁷Zn, in mb (Pyykkö, Mol. Phys. 116, 1328, 2018), the last good to 8%. The cores are frozen, so their polarisation is left out. The atoms described are any H, any hydroxyl's O, the nearest metal to any H on metal and, where electrons are trapped, the nearby metal or pair of metals whose spheres gain most s electrons in r²SCAN. Beside an H, those must also match the metals that hold the electrons in our DFT code. If that leaves no O or no metal, the most changed one is added, which is that within 4 Å whose 1s level the defect moves most, up or down. In, Ga and Zn count as bonded to O within 2.65, 2.35 and 2.5 Å, and to H within 2.45, 2.2 and 2.25, and H to O within 1.3. Against PySCF's r²SCAN with all electrons in 11 small molecules, the gradients at In, Ga and Zn were on average 10 to 12% too small with the usual potentials, and 2 to 4% with semicore ones, which free the next s and p shells. With either they were about 4% too small at O, and 3% too large at H. In four cells of amorphous InGaZnO₄, semicore potentials raised In's by 10%, Ga's by 9% and Zn's by 4%. No value here is corrected for that. In five defects' cells with the usual potentials, a cutoff of 600 eV or four k-points moved an element's in r²SCAN by under 1% on average. No larger cell was tried, and no second code has repeated a film. Against seven measured couplings of Zn, Ga and O in crystalline oxides and hydroxides, r²SCAN's median miss was 20%, which misses our bar of 15%, LAK's 20% and HSE06's 18%. r²SCAN's were 20 to 26% too small at three Ga, 43% at the one Zn, and up to 17% too large at three O. With semicore potentials, which we tried afterwards, its median miss was 18%. We found none at In or H, or in a film."], "members": [{"member": "cell 4, site 137, In 18 (4 O and 1 H)", "r²SCAN": 456.0, "LAK": 450.0, "HSE06": 480.0}, {"member": "cell 6, site 177, In 39 (4 O and 1 H)", "r²SCAN": 247.0, "LAK": 242.0, "HSE06": 259.0}], "agreement": {"margin": 2.0, "all methods": {"on_each_member's_sign": {"agree": 2, "disagree": 0}, "on_each_pair's_order": {"agree": 1, "disagree": 0}}, "LAK against r²SCAN": {"on_each_member's_sign": {"agree": 2, "disagree": 0}, "on_each_pair's_order": {"agree": 1, "disagree": 0}, "mean_difference": -5.5, "mean_absolute_difference_as_percent_of_the_mean_size": 1.6, "mean_absolute_difference_in_changes_between_members_as_percent_of_their_mean_size": 0.5}, "HSE06 against r²SCAN": {"on_each_member's_sign": {"agree": 2, "disagree": 0}, "on_each_pair's_order": {"agree": 1, "disagree": 0}, "mean_difference": 18.0, "mean_absolute_difference_as_percent_of_the_mean_size": 5.1, "mean_absolute_difference_in_changes_between_members_as_percent_of_their_mean_size": 5.7}}}, {"quantity": "the size of ¹⁷O's C_Q at a hydroxyl's O at charge 0, in MHz", "methods_and_checks": ["Plane-wave PAW DFT in VASP 6.6.1, with the potentials In_d, Ga_d_GW, Zn, O and H, at 450 eV, in a periodic amorphous cell of about 72 metal atoms, made self-consistent at the one k-point (¼, ¼, ¼). Each run begins with a rough one in PBEsol, which in a charged cell gives a BRMIX warning, as it starts from neutral atoms. Every run is a single point at a structure that r²SCAN relaxed in our DFT code, in a cell that a learned potential had quenched. A defect's structure is a minimum from a search about one site. It needn't be the lowest there, nor its charge the stable one. The cell has one defect for about 100 O, and a uniform background cancels any charge. Its O are matched to the perfect film's by the least movement, which also names any vacant site, and a distance from the defect is from the nearest of that site and its H. r²SCAN and LAK are meta-GGAs, and HSE06 is a screened hybrid. A quadrupole coupling, as NMR sees it, is C_Q = eQV_zz/h, where V_zz is the largest principal value in size of the electric field gradient at the nucleus, with the atoms at rest and no spin. η is that tensor's asymmetry, from 0 to 1, and near 1 the sign of C_Q means little. Q is 2.85783 for ²H, −25.58 for ¹⁷O, 772 for ¹¹⁵In, 107 for ⁷¹Ga and 122 for ⁶⁷Zn, in mb (Pyykkö, Mol. Phys. 116, 1328, 2018), the last good to 8%. The cores are frozen, so their polarisation is left out. The atoms described are any H, any hydroxyl's O, the nearest metal to any H on metal and, where electrons are trapped, the nearby metal or pair of metals whose spheres gain most s electrons in r²SCAN. Beside an H, those must also match the metals that hold the electrons in our DFT code. If that leaves no O or no metal, the most changed one is added, which is that within 4 Å whose 1s level the defect moves most, up or down. In, Ga and Zn count as bonded to O within 2.65, 2.35 and 2.5 Å, and to H within 2.45, 2.2 and 2.25, and H to O within 1.3. Against PySCF's r²SCAN with all electrons in 11 small molecules, the gradients at In, Ga and Zn were on average 10 to 12% too small with the usual potentials, and 2 to 4% with semicore ones, which free the next s and p shells. With either they were about 4% too small at O, and 3% too large at H. In four cells of amorphous InGaZnO₄, semicore potentials raised In's by 10%, Ga's by 9% and Zn's by 4%. No value here is corrected for that. In five defects' cells with the usual potentials, a cutoff of 600 eV or four k-points moved an element's in r²SCAN by under 1% on average. No larger cell was tried, and no second code has repeated a film. Against seven measured couplings of Zn, Ga and O in crystalline oxides and hydroxides, r²SCAN's median miss was 20%, which misses our bar of 15%, LAK's 20% and HSE06's 18%. r²SCAN's were 20 to 26% too small at three Ga, 43% at the one Zn, and up to 17% too large at three O. With semicore potentials, which we tried afterwards, its median miss was 18%. We found none at In or H, or in a film."], "members": [{"member": "cell 4, site 137, O 172 (In2Ga)", "r²SCAN": 4.68, "LAK": 4.86, "HSE06": 4.66}, {"member": "cell 6, site 177, O 136 (In2Ga)", "r²SCAN": 4.57, "LAK": 4.71, "HSE06": 4.62}], "agreement": {"margin": 0.02, "all methods": {"on_each_member's_sign": {"agree": 2, "disagree": 0}, "on_each_pair's_order": {"agree": 1, "disagree": 0}}, "LAK against r²SCAN": {"on_each_member's_sign": {"agree": 2, "disagree": 0}, "on_each_pair's_order": {"agree": 1, "disagree": 0}, "mean_difference": 0.16, "mean_absolute_difference_as_percent_of_the_mean_size": 3.5, "mean_absolute_difference_in_changes_between_members_as_percent_of_their_mean_size": 36.4}, "HSE06 against r²SCAN": {"on_each_member's_sign": {"agree": 2, "disagree": 0}, "on_each_pair's_order": {"agree": 1, "disagree": 0}, "mean_difference": 0.015, "mean_absolute_difference_as_percent_of_the_mean_size": 0.8, "mean_absolute_difference_in_changes_between_members_as_percent_of_their_mean_size": 63.6}}}]}